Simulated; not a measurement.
{"formula": "BaLa2O4", "space_group": "Pnma", "property": "spin–orbit splittings at the band edges", "method": {"name": "r²SCAN with spin–orbit coupling", "program": "dft", "known_error": "In our tests on 11 semiconductors with no atom heavier than tellurium, r²SCAN's split-off energies were typically 5% under the measured ones (in Carrier and Wei, arXiv:cond-mat/0403409), while its gaps are usually too narrow, and its spin splittings have had only one test against measurement (Sakano et al., arXiv:1205.3005)."}, "notes": ["The bands, and so the gap, were made self-consistent with spin–orbit coupling, with no atom moved.", "The crystal has an inversion, which with time reversal keeps every level twofold, so no band's spins are split.", "Coordinates of k are in the reciprocal axes of the conventional cell.", "The remaining notes are on the crystal's structure and ground state.", "The gap in r²SCAN is typically 20 to 30% too narrow, by our tests."], "caution": "The crystal's structure or ground state is in some doubt; see the notes after the results.", "values": {"r²SCAN_gap_without_the_coupling_eV": 3.59, "r²SCAN_gap_with_the_coupling_eV": 3.55, "valence_top_at": "near k = (0, 0.5, 0.35)", "conduction_bottom_at": "Γ", "valence_spin_splitting_meV": 0, "valence_spin_splitting_coefficient_α_eV_Å": 0, "conduction_spin_splitting_meV": 0, "conduction_spin_splitting_coefficient_α_eV_Å": 0}, "structure": {"cell": {"a": 10.715, "b": 3.703, "c": 12.652}, "sites": [["Ba", "4c", 0.2508, 0.25, 0.1456], ["La", "4c", 0.0733, 0.25, 0.8851], ["La", "4c", 0.0844, 0.25, 0.3886], ["O", "4c", 0.0685, 0.25, 0.5777], ["O", "4c", 0.2853, 0.25, 0.8219], ["O", "4c", 0.3726, 0.25, 0.5163], ["O", "4c", 0.4913, 0.25, 0.2837]], "relaxed_in": "r²SCAN", "starting_structure": "a calculated one from the Materials Project"}, "ground_state": {"method": "r²SCAN", "program": "dft", "energy_above_hull_meV_per_atom": 0, "magnetic_order": "none"}, "notes_on_the_results": {"notes": ["Without the coupling, neither edge is a threefold level that lies clear of the other bands, so no split-off energy is given.", "The remaining notes are on the crystal's structure and ground state.", "Learned potentials relaxed some other structures of this formula and put them higher, and DFT didn't calculate them, so one may still be lower."]}, "run_times": {"this_property": ["r²SCAN+SOC single point with band energies (28 atoms, 20 k-points, with a search for the band edges): 46 min on 16 vCPUs (AMD EPYC)."]}}